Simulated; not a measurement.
{"formula": "CdSbS2Cl", "space_group": "Pnma", "property": "infrared spectrum", "method": {"name": "r²SCAN, from the harmonic vibrations at Γ and the Born charges", "program": "dft", "known_error": "In our tests of r²SCAN on 200 measured infrared and Raman lines of 41 crystals, half of the frequencies were within 1.6% and nine in ten within 7%, soft ones worst, but no intensity was compared with a measurement."}, "notes": ["By symmetry, the optical modes are 10Ag + 5B1g + 10B2g + 5B3g, seen in Raman spectra alone; 9B1u + 4B2u + 9B3u, seen in infrared spectra alone; and 5Au, seen in neither.", "Only a few kinds of bond are examined in naming a mode's motion, so it may also stretch others.", "The lines are at their harmonic, transverse frequencies. Stability away from Γ wasn't calculated. Intensities are areas, averaged over directions and for a mole of the formula as it's written. A relative one has the largest as 100, and is null where symmetry forbids the line. Brackets give the direction of the field that is absorbed. Only the main shares of the kinetic energy are given.", "The values leave out spin–orbit coupling.", "The remaining notes are on the crystal's structure and ground state.", "The gap in r²SCAN is typically 20 to 30% too narrow, by our tests."], "structure": {"cell": {"a": 9.689, "b": 3.923, "c": 12.589}, "sites": [["Cd", "4c", -0.0029, 0.25, 0.2321], ["Sb", "4c", 0.316, 0.25, 0.9654], ["S", "4c", 0.0516, 0.25, 0.6104], ["S", "4c", 0.2392, 0.25, 0.3324], ["Cl", "4c", 0.431, 0.25, 0.6084]], "relaxed_in": "r²SCAN", "starting_structure": "a measured one from the Crystallography Open Database"}, "values": {"infrared_active_lines": 22, "strongest_line_cm-1": 100, "its_intensity_km_per_mol": 1014, "total_intensity_km_per_mol": 2229, "highest_polar_longitudinal_frequency_cm-1": 340, "lines": [{"frequency_cm-1": 26, "symmetry": "B1g", "relative_intensity": null, "raman_active": true, "kinetic_energy": "Sb 94%"}, {"frequency_cm-1": 27, "symmetry": "B3g", "relative_intensity": null, "raman_active": true, "kinetic_energy": "Sb 94%"}, {"frequency_cm-1": 32, "symmetry": "Au", "relative_intensity": null, "raman_active": false, "kinetic_energy": "Sb 64%, Cd 25%"}, {"frequency_cm-1": 44, "symmetry": "Ag", "relative_intensity": null, "raman_active": true, "kinetic_energy": "Cd 62%, S 19%"}, {"frequency_cm-1": 47, "symmetry": "B3u (∥ a)", "relative_intensity": 0, "raman_active": false, "kinetic_energy": "Cd 38%, Cl 25%, Sb 23%"}, {"frequency_cm-1": 48, "symmetry": "B2g", "relative_intensity": null, "raman_active": true, "kinetic_energy": "Sb 59%, Cd 30%"}, {"frequency_cm-1": 49, "symmetry": "B1g", "relative_intensity": null, "raman_active": true, "kinetic_energy": "Cd 82%, Cl 16%"}, {"frequency_cm-1": 49, "symmetry": "Au", "relative_intensity": null, "raman_active": false, "kinetic_energy": "Cd 54%, Sb 25%, Cl 15%"}, {"frequency_cm-1": 51, "symmetry": "B2u (∥ b)", "relative_intensity": 5, "raman_active": false, "kinetic_energy": "Sb 50%, Cd 39%"}, {"frequency_cm-1": 51, "symmetry": "B1u (∥ c)", "relative_intensity": 0, "raman_active": false, "kinetic_energy": "Sb 67%, S 16%"}, {"frequency_cm-1": 52, "symmetry": "B3g", "relative_intensity": null, "raman_active": true, "kinetic_energy": "Cd 83%, Cl 16%"}, {"frequency_cm-1": 61, "symmetry": "Ag", "relative_intensity": null, "raman_active": true, "kinetic_energy": "Cd 69%, Sb 16%"}, {"frequency_cm-1": 67, "symmetry": "B2g", "relative_intensity": null, "raman_active": true, "kinetic_energy": "Cd 61%, Cl 17%, Sb 15%"}, {"frequency_cm-1": 74, "symmetry": "B3u (∥ a)", "relative_intensity": 0, "raman_active": false, "kinetic_energy": "Sb 47%, Cd 30%"}, {"frequency_cm-1": 78, "symmetry": "B1u (∥ c)", "relative_intensity": 5, "raman_active": false, "kinetic_energy": "Cl 86%"}, {"frequency_cm-1": 83, "symmetry": "B3u (∥ a)", "relative_intensity": 7, "raman_active": false, "kinetic_energy": "Cl 57%, Cd 40%"}, {"frequency_cm-1": 85, "symmetry": "Ag", "relative_intensity": null, "raman_active": true, "kinetic_energy": "Sb 59%, Cd 18%"}, {"frequency_cm-1": 90, "symmetry": "B1u (∥ c)", "relative_intensity": 0, "raman_active": false, "kinetic_energy": "Cd 58%, Sb 25%"}, {"frequency_cm-1": 100, "symmetry": "B2u (∥ b)", "relative_intensity": 100, "raman_active": false, "kinetic_energy": "S 80%"}, {"frequency_cm-1": 100, "symmetry": "Ag", "relative_intensity": null, "raman_active": true, "kinetic_energy": "Cl 71%, Sb 21%"}, {"frequency_cm-1": 100, "symmetry": "B2g", "relative_intensity": null, "raman_active": true, "kinetic_energy": "Cl 95%"}, {"frequency_cm-1": 103, "symmetry": "B3u (∥ a)", "relative_intensity": 0, "raman_active": false, "kinetic_energy": "Sb 47%, Cd 30%"}, {"frequency_cm-1": 112, "symmetry": "Au", "relative_intensity": null, "raman_active": false, "kinetic_energy": "S 87%"}, {"frequency_cm-1": 113, "symmetry": "B2g", "relative_intensity": null, "raman_active": true, "kinetic_energy": "Sb 64%, S 17%"}, {"frequency_cm-1": 122, "symmetry": "Ag", "relative_intensity": null, "raman_active": true, "kinetic_energy": "Sb 67%, Cd 16%"}, {"frequency_cm-1": 124, "symmetry": "B1u (∥ c)", "relative_intensity": 15, "raman_active": false, "kinetic_energy": "Cd 61%, S 29%"}, {"frequency_cm-1": 148, "symmetry": "B2g", "relative_intensity": null, "raman_active": true, "kinetic_energy": "Cd 70%, Sb 26%"}, {"frequency_cm-1": 167, "symmetry": "B3g", "relative_intensity": null, "raman_active": true, "kinetic_energy": "S 65%, Cl 30%"}, {"frequency_cm-1": 169, "symmetry": "B2u (∥ b)", "relative_intensity": 14, "raman_active": false, "kinetic_energy": "Cl 71%, Cd 18%", "motion": "stretches Cd–Cl"}, {"frequency_cm-1": 170, "symmetry": "B1g", "relative_intensity": null, "raman_active": true, "kinetic_energy": "S 53%, Cl 40%", "motion": "stretches Cd–Cl"}, {"frequency_cm-1": 175, "symmetry": "B2g", "relative_intensity": null, "raman_active": true, "kinetic_energy": "S 92%"}, {"frequency_cm-1": 177, "symmetry": "B3u (∥ a)", "relative_intensity": 9, "raman_active": false, "kinetic_energy": "Cl 54%, S 24%, Cd 18%", "motion": "stretches Cd–Cl"}, {"frequency_cm-1": 177, "symmetry": "Au", "relative_intensity": null, "raman_active": false, "kinetic_energy": "Cl 77%, Cd 18%", "motion": "stretches Cd–Cl"}, {"frequency_cm-1": 181, "symmetry": "B1u (∥ c)", "relative_intensity": 17, "raman_active": false, "kinetic_energy": "Cl 71%, Cd 17%", "motion": "stretches Cd–Cl"}, {"frequency_cm-1": 183, "symmetry": "B1u (∥ c)", "relative_intensity": 4, "raman_active": false, "kinetic_energy": "S 64%, Sb 17%, Cd 16%"}, {"frequency_cm-1": 184, "symmetry": "Ag", "relative_intensity": null, "raman_active": true, "kinetic_energy": "S 86%"}, {"frequency_cm-1": 193, "symmetry": "B3g", "relative_intensity": null, "raman_active": true, "kinetic_energy": "Cl 53%, S 36%", "motion": "stretches Cd–Cl"}, {"frequency_cm-1": 195, "symmetry": "B1g", "relative_intensity": null, "raman_active": true, "kinetic_energy": "S 50%, Cl 39%", "motion": "stretches Cd–Cl"}, {"frequency_cm-1": 206, "symmetry": "Ag", "relative_intensity": null, "raman_active": true, "kinetic_energy": "Cl 77%, Cd 16%", "motion": "stretches Cd–Cl"}, {"frequency_cm-1": 212, "symmetry": "Au", "relative_intensity": null, "raman_active": false, "kinetic_energy": "S 97%", "motion": "stretches Sb–S"}, {"frequency_cm-1": 213, "symmetry": "B2g", "relative_intensity": null, "raman_active": true, "kinetic_energy": "Cl 76%, Cd 19%", "motion": "stretches Cd–Cl"}, {"frequency_cm-1": 214, "symmetry": "B3u (∥ a)", "relative_intensity": 2, "raman_active": false, "kinetic_energy": "S 74%, Cl 22%"}, {"frequency_cm-1": 215, "symmetry": "B1g", "relative_intensity": null, "raman_active": true, "kinetic_energy": "S 91%", "motion": "stretches Sb–S"}, {"frequency_cm-1": 218, "symmetry": "B3g", "relative_intensity": null, "raman_active": true, "kinetic_energy": "S 94%", "motion": "stretches Sb–S"}, {"frequency_cm-1": 222, "symmetry": "B2u (∥ b)", "relative_intensity": 4, "raman_active": false, "kinetic_energy": "S 88%", "motion": "stretches Sb–S"}, {"frequency_cm-1": 258, "symmetry": "B1u (∥ c)", "relative_intensity": 9, "raman_active": false, "kinetic_energy": "S 80%", "motion": "stretches Sb–S"}, {"frequency_cm-1": 271, "symmetry": "Ag", "relative_intensity": null, "raman_active": true, "kinetic_energy": "S 88%"}, {"frequency_cm-1": 272, "symmetry": "B2g", "relative_intensity": null, "raman_active": true, "kinetic_energy": "S 93%"}, {"frequency_cm-1": 274, "symmetry": "B3u (∥ a)", "relative_intensity": 10, "raman_active": false, "kinetic_energy": "S 72%, Sb 19%", "motion": "stretches Sb–S"}, {"frequency_cm-1": 280, "symmetry": "B3u (∥ a)", "relative_intensity": 12, "raman_active": false, "kinetic_energy": "S 87%"}, {"frequency_cm-1": 288, "symmetry": "B1u (∥ c)", "relative_intensity": 2, "raman_active": false, "kinetic_energy": "S 94%"}, {"frequency_cm-1": 288, "symmetry": "Ag", "relative_intensity": null, "raman_active": true, "kinetic_energy": "S 87%"}, {"frequency_cm-1": 301, "symmetry": "B2g", "relative_intensity": null, "raman_active": true, "kinetic_energy": "S 87%", "motion": "stretches Sb–S"}, {"frequency_cm-1": 317, "symmetry": "B2g", "relative_intensity": null, "raman_active": true, "kinetic_energy": "S 87%", "motion": "stretches Sb–S"}, {"frequency_cm-1": 319, "symmetry": "Ag", "relative_intensity": null, "raman_active": true, "kinetic_energy": "S 89%", "motion": "stretches Sb–S"}, {"frequency_cm-1": 330, "symmetry": "B1u (∥ c)", "relative_intensity": 1, "raman_active": false, "kinetic_energy": "S 81%, Sb 17%", "motion": "stretches Sb–S"}, {"frequency_cm-1": 334, "symmetry": "B3u (∥ a)", "relative_intensity": 3, "raman_active": false, "kinetic_energy": "S 83%, Sb 16%", "motion": "stretches Sb–S"}]}, "ground_state": {"method": "r²SCAN", "program": "dft", "energy_above_hull_meV_per_atom": 0, "magnetic_order": "none"}, "notes_on_the_results": {"notes": ["The Born charges, as means over directions and each element's atoms, are 2.83 for Cd, 3.91 for Sb, −2.55 for S and −1.65 for Cl. A line's dipole needn't follow from the mean Born charges, since their principal values run from 2.17 to 3.55 for Cd, from 2.36 to 6.16 for Sb, from −3.96 to −1.04 for S and from −2.05 to −1.18 for Cl."]}, "run_times": {"this_property": ["r²SCAN DFPT Γ-point phonons, permittivity and Born charges with their ground state (20 atoms, 40 k-points, further k-points of its own for the field's response): 2.2 min on 16 vCPUs (AMD EPYC)."]}}